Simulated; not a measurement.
{"formula": "YMg2Ir", "space_group": "Cmcm", "property": "Mössbauer parameters", "of": {"nucleus": "193Ir"}, "method": {"name": "r²SCAN", "program": "dft", "known_error": "These runs use's own PAW data, which differ from the ground state's."}, "notes": ["Spin–orbit coupling is left out, which can move the gradients at and beside Ir. In our tests it moved some heavy elements' by next to nothing, and Bi's in Bi₂Se₃ by over half.", "Where the asymmetry is near 1, the signs and Vzz's axis say little."], "values": {"sites": {"Ir": {"isomer_shift_mm_per_s": 1.89, "quadrupole_splitting_mm_per_s": 2.56, "Vzz_1e21_V_per_m2": 15.0, "asymmetry": 0.82, "Vzz_axis": "along b (towards a neighbouring Y)"}}}, "structure": {"cell": {"a": 4.154, "b": 9.883, "c": 8.341}, "sites": [["Y", "4c", 0, 0.0595, 0.25], ["Mg", "8f", 0, 0.3427, 0.0581], ["Ir", "4c", 0, 0.7615, 0.25]], "relaxed_in": "r²SCAN", "starting_structure": "a guess, made by putting other elements into a known structure and scaling its cell"}, "ground_state": {"method": "r²SCAN", "program": "dft", "energy_above_hull_meV_per_atom": 25, "magnetic_order": "none"}, "notes_on_the_results": {"notes": ["The parameters are for atoms at rest. Velocities are for the γ ray of 73 keV. The splitting has the sign of eQVzz, for the ground level's tabulated quadrupole moment Q of +751 mb (Stone, IAEA, INDC(NDS)-0833, 2021).", "By Löwdin's projections in the DFT code, Ir's d orbitals hold 8.56 electrons, and dxy + dx²−y² − (dxz + dyz)/2 − dz² is +0.09, with z along the axis of Vzz. These counts move charge from anions to cations, so they compare only between sites with like neighbours, and to about 0.03 electron. A positive imbalance makes Vzz more positive, but uneven p orbitals, which aren't counted, often outweigh it.", "The isomer shift is against Ir metal, from the density at the nucleus by a straight line that is fitted to the measured shifts of 7 sites. So few sites make the known error itself unsure, and five of them are complex ions, which we calculated in salts of our own choice."]}, "run_times": {"this_property": ["r²SCAN single point with electric field gradients (8 atoms, 2,520 k-points): 79 s on 4 vCPUs (Intel Xeon).", "r²SCAN single point with electric field gradients on a coarser k-mesh as a check (8 atoms, 1,080 k-points): 37 s on 4 vCPUs (Intel Xeon).", "r²SCAN single point (8 atoms, 576 k-points): 45 s on 4 vCPUs (Intel Xeon).", "Together these used 11 vCPU-minutes."]}}